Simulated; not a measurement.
{"formula": "InSbS3", "space_group": "Pnma", "property": "point defect", "of": {"defect": "V on In's site"}, "method": {"name": "r²SCAN+rVV10 supercell at one k-point, searched from several starting structures in PBEsol, corrected for its size, and set against HSE06's band edges, with the energies of the states that are stable or nearly so from a larger supercell of 120 atoms", "program": "VASP 6.6.1, with our DFT code for the band edges and the permittivity, and pydefect 0.10.1 for the correction", "known_error": "Twenty-nine levels of Ti to Cu, nearly all in tetrahedral semiconductors, were 0.2 eV from measured ones on average, but both in gaps of over 3.5 eV were 0.8 too high; formation energies were 0.5 eV off for Schottky and Frenkel pairs, nearly all in halides, and a like calculation of neutral oxygen vacancies was 0.8 eV off; those tests had no larger supercell."}, "notes": ["Charges from +2 to −2 were calculated, in a supercell of 60 atoms whose images lie 10.1 Å apart. There, at one mean-value k-point, away from Γ, VASP relaxed 36 defect structures with PBEsol, and then, with r²SCAN+rVV10, the best at each charge that the defect held. A relaxation stops, often at its first step in the second functional, once it is predicted to gain under 4 meV more in the first or 8 meV in the second, and that gain is counted. One that runs out of steps may have up to 50 meV left. The size correction (after Kumagai and Oba) uses a static permittivity of 16 to 37 by axis.", "Where V has a partly filled d or f shell, its levels are less sure, since r²SCAN misplaces such a shell.", "The remaining notes are on the crystal's structure and ground state.", "The gap in r²SCAN+rVV10 is typically 20 to 30% too narrow, by our tests."], "caution": "Some of these results are doubtful; see the notes after them.", "structure": {"cell": {"a": 9.325, "b": 3.824, "c": 13.277}, "sites": [["In", "4c", 0.1526, 0.25, 0.0438], ["Sb", "4c", 0.0268, 0.25, 0.6505], ["S", "4c", 0.001, 0.25, 0.8833], ["S", "4c", 0.1587, 0.25, 0.484], ["S", "4c", 0.3094, 0.25, 0.2082]], "relaxed_in": "r²SCAN+rVV10", "starting_structure": "a calculated one from the Materials Project"}, "values": {"host_band_gap_eV": 2.14, "stable_charges": [2, 1, 0, -1], "transition_levels": [{"charges": "+2/+1", "above_valence_band_eV": 0.57, "below_conduction_band_eV": 1.57}, {"charges": "+1/0", "above_valence_band_eV": 0.74, "below_conduction_band_eV": 1.39}, {"charges": "0/-1", "above_valence_band_eV": 1.54, "below_conduction_band_eV": 0.59}], "formation_energy_with_fermi_level_at_valence_band_top_eV": {"+2": -0.89, "+1": -0.33, "0": 0.42, "-1": 1.96}, "formation_energy_with_fermi_level_in_mid_gap_eV": 0.42, "growth_for_these_energies": {"favours_the_defect": "most", "chemical_potentials_from_elements_at_0_K_eV": {"V": -2.37, "In": -1.17}, "in_equilibrium_with": ["solid VSbS₃ (structure by analogy)"]}, "unpaired_electrons": {"+2": 0, "+1": 1, "0": 2, "-1": 3}, "capture_of_a_carrier": {"charge_before": 1, "captures": "electron", "zero_phonon_line_eV": 1.39, "relaxation_energy_eV": 0.46, "mean_phonon_energy_meV": 30, "huang_rhys_factor": 15.2, "classical_barrier_to_nonradiative_capture_eV": 0.48, "emission_peak_if_radiative_eV": 0.94, "emission_width_at_300_K_eV": 0.38}}, "ground_state": {"method": "r²SCAN+rVV10", "program": "our DFT code", "energy_above_hull_meV_per_atom": 0, "magnetic_order": "none"}, "notes_on_the_results": {"notes": ["Aligned by the mean electrostatic potential, HSE06's valence-band top lies 0.30 eV below r²SCAN+rVV10's, and its conduction-band bottom 0.21 eV above r²SCAN+rVV10's, whose gap is 1.62 eV with the supercell's settings. These values leave out spin–orbit coupling, which narrows the ground state's gap by 0.03 eV. Unless it is said below, a deep level stays put while those edges move, so its depth changes by that edge's shift.", "With r²SCAN+rVV10, VASP also relaxed the states that are stable or nearly so in a larger supercell, of 120 atoms whose images lie 14.8 Å apart, and corrected them likewise. That changed their energies by −0.16 eV at +2, −0.10 eV at +1, −0.09 eV at 0 and −0.11 eV at −1. The results include those changes, while the structures, the relaxation that follows a capture and any other state's energy are the first cell's. Counting from the valence-band top, the first cell alone gave (+2/+1) at 0.50 eV; (+1/0) at 0.74 eV; (0/−1) at 1.56 eV.", "At a charge of +2, it has 6 S at 2.16 to 2.68 Å, where In had 6 S at 2.56 to 2.72 Å. At a charge of +1, with one unpaired electron and 79% of the atoms' spin on one V, it has 6 S at 2.27 to 2.69 Å, where In had 6 S at 2.56 to 2.72 Å. At a charge of 0, with two unpaired electrons and 87% of the atoms' spin on one V, it has 6 S at 2.42 to 2.57 Å, where In had 6 S at 2.56 to 2.72 Å. At a charge of −1, with three unpaired electrons and 87% of the atoms' spin on one V, it has 6 S at 2.49 to 2.59 Å, where In had 6 S at 2.56 to 2.72 Å.", "At a charge of +1 the defect can capture an electron from the conduction-band bottom, which frees 1.39 eV. The atoms then move, by 3.2 amu^½ Å in mass-weighted distance, and give 0.46 eV to phonons, so the emission peaks at 0.94 eV. Of that relaxation, 0.13 eV is the correction for the cell's size, mostly for the ions' polarisation beyond it. The motion and its forces are only those within the cell. By the forces that set off that motion, the phonons' mean energy is 30 meV, and so the Huang–Rhys factor is 15. That makes the band 0.28 eV wide at half its height in the cold, and 0.38 eV at 300 K. The two states' parabolas cross 0.48 eV up, which is the classical barrier to capture without light. Any error in HSE06's gap passes into these energies. Stiff modes rule the phonons' mean energy, so the Huang–Rhys factor is a lower bound. This isn't the light of a transition within V's own d or f shells, which wasn't calculated. In our tests in GaN, this method's emission peaks were 0.15 to 0.9 eV too low.", "With the Fermi level less than 0.45 eV above the valence-band top, or less than 0.17 eV below the conduction-band bottom, its energy is below zero, so it would form until it had pushed the Fermi level back.", "The charge +1 is stable by only 0.09 eV, which is within this method's error, so it may not be stable at all. Only the nearest neighbours are listed, so longer bonds may be left out.", "The remaining notes are on the crystal's structure and ground state.", "Learned potentials relaxed some other structures of this formula and put them higher, and DFT didn't calculate them, so one may still be lower."]}, "run_times": {"this_property": ["Our DFT code, r²SCAN single point, 2 runs (20 atoms): 11 s (20 k-points) and 27 s (84 k-points) on 4 vCPUs (AMD EPYC).", "Our DFT code, r²SCAN single point with band energies, 2 runs (20 atoms, 20 k-points): 8 s (bands at 24 k-points) and 14 s (bands at 67 k-points) on 16 vCPUs (AMD EPYC).", "Our DFT code, r²SCAN single point with band energies (20 atoms, 48 k-points, bands at 4 k-points): 20 s on 4 vCPUs (AMD EPYC).", "Our DFT code, HSE06 single point with band energies (20 atoms, 24 k-points, bands at 7 k-points): 4.7 min on 16 vCPUs (AMD EPYC).", "Our DFT code, r²SCAN DFPT Γ-point phonons, permittivity and Born charges with their ground state (20 atoms, 36 k-points, further k-points of its own for the field's response): 95 s on 16 vCPUs (AMD EPYC).", "pydefect, finite-size charge corrections, 31 runs: 2 to 3 s each on 4 vCPUs (AMD EPYC), summing to 76 s.", "Its runs, timed or not, include those on the perfect crystal, and any on an element, but not those behind its hull of competing phases."]}}